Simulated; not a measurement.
{"film": "amorphous In–Ga–Zn oxide (In:Ga:Zn = 3:1:1)", "defect": "one added H", "method": "Plane-wave PAW DFT in VASP 6.6.1, with the potentials In_d, Ga_d_GW, Zn, O and H, at 450 eV, in a periodic amorphous cell of about 72 metal atoms, made self-consistent at the one k-point (¼, ¼, ¼). Each run begins with a rough one in PBEsol, which in a charged cell gives a BRMIX warning, as it starts from neutral atoms. Every run is a single point at a structure that r²SCAN relaxed in our DFT code, in a cell that a learned potential had quenched. A defect's structure is a minimum from a search about one site. It needn't be the lowest there, nor its charge the stable one. The cell has one defect for about 100 O, and a uniform background cancels any charge. Its O are matched to the perfect film's by the least movement, which also names any vacant site, and a distance from the defect is from the nearest of that site and its H. r²SCAN and LAK are meta-GGAs, and HSE06 is a screened hybrid. A quadrupole coupling, as NMR sees it, is C_Q = eQV_zz/h, where V_zz is the largest principal value in size of the electric field gradient at the nucleus, with the atoms at rest and no spin. η is that tensor's asymmetry, from 0 to 1, and near 1 the sign of C_Q means little. Q is 2.85783 for ²H, −25.58 for ¹⁷O, 772 for ¹¹⁵In, 107 for ⁷¹Ga and 122 for ⁶⁷Zn, in mb (Pyykkö, Mol. Phys. 116, 1328, 2018), the last good to 8%. The cores are frozen, so their polarisation is left out. The atoms described are any H, any hydroxyl's O, the nearest metal to any H on metal and, where electrons are trapped, the nearby metal or pair of metals whose spheres gain most s electrons in r²SCAN. Beside an H, those must also match the metals that hold the electrons in our DFT code. If that leaves no O or no metal, the most changed one is added, which is that within 4 Å whose 1s level the defect moves most, up or down. In, Ga and Zn count as bonded to O within 2.65, 2.35 and 2.5 Å, and to H within 2.45, 2.2 and 2.25, and H to O within 1.3.", "film's_making": "The film is modelled by 8 cubic, periodic and stoichiometric cells of 168 atoms, with no surface and no hydrogen of their own. A learned potential cooled each from a melt, at 10 K/ps from 1,900 to 700 K, at no pressure. r²SCAN relaxed the cells to zero pressure, though a cube keeps a shear stress of about 1 GPa, and aged them: it put a vacancy (neutral, and +2) or a proton at each O, or a hydride beside each metal atom, relaxed, undid that and relaxed again, and kept any form that was over 0.04 eV lower with no O–O or metal–metal bond. A wider search can still find lower ones. A sputtered or ALD film isn't made so, and its structure may differ.", "known_errors": "Against PySCF's r²SCAN with all electrons in 11 small molecules, the gradients at In, Ga and Zn were on average 10 to 12% too small with the usual potentials, and 2 to 4% with semicore ones, which free the next s and p shells. With either they were about 4% too small at O, and 3% too large at H. In four cells of amorphous InGaZnO₄, semicore potentials raised In's by 10%, Ga's by 9% and Zn's by 4%. No value here is corrected for that. In five defects' cells with the usual potentials, a cutoff of 600 eV or four k-points moved an element's in r²SCAN by under 1% on average. No larger cell was tried, and no second code has repeated a film.", "lab_check": "Against seven measured couplings of Zn, Ga and O in crystalline oxides and hydroxides, r²SCAN's median miss was 20%, which misses our bar of 15%, LAK's 20% and HSE06's 18%. r²SCAN's were 20 to 26% too small at three Ga, 43% at the one Zn, and up to 17% too large at three O. With semicore potentials, which we tried afterwards, its median miss was 18%. We found none at In or H, or in a film.", "series": "Quadrupole couplings: added H atoms in amorphous In–Ga–Zn oxide (In:Ga:Zn = 3:1:1)", "cell": {"name": "cell 2, site 160", "atoms_with_no_defect": "In42 Ga14 Zn14 O98", "side_Å": 12.91, "film's_density_g/cm³": 6.27}, "charge": "−1", "hydrogen_is": "H on metal", "atoms_within_4_Å_of_the_defect_or_described_below,_by_their_numbers_in_this_cell,_xyz_in_Å": "H 168: 0.00 0.00 0.00; In 28: 1.53 0.52 0.66; In 2: -1.64 0.91 -1.02; O 160: -0.55 0.09 -2.56; O 92: -1.28 2.35 0.44; O 82: -2.64 -0.64 -0.06; O 145: 2.56 0.26 -1.38; O 83: -1.40 -0.92 2.43; O 121: 1.61 -1.17 2.29; In 26: -1.25 -2.60 1.13; O 113: 0.58 -3.15 0.16; O 77: 1.85 2.72 0.07; O 85: 1.33 1.68 2.69; In 14: 1.40 0.48 -3.22; O 84: 3.55 0.49 1.29; Ga 49: -2.40 2.52 1.90", "about_this_form": ["This form came from a search for H on metal, which usually isn't the lowest at this charge: in r²SCAN a hydroxyl beside a metal–metal bond is often lower.", "The film doesn't go back once this defect is undone, so its changes include a lasting rearrangement."], "nuclei": [{"nucleus": "²H of atom 168", "is": "an H on metal", "neighbours_(and_how_many_O_each_metal_has)": "In at 1.74 Å (5 O), In at 2.14 Å (4 O); nearest O at 2.62 and 2.71 Å", "C_Q_MHz": {"r²SCAN": 0.069, "LAK": 0.073, "HSE06": 0.07}, "η": {"r²SCAN": 0.19, "LAK": 0.19, "HSE06": 0.2}}, {"nucleus": "¹⁷O of atom 121", "is": "the most changed O within 4 Å", "neighbours_(and_how_many_O_each_metal_has)": "In at 2.14 Å (6 O), In at 2.19 Å (6 O), In at 2.21 Å (6 O), In at 2.35 Å (5 O)", "from_the_defect_Å": 3.03, "in_the_perfect_film": "In at 2.14 Å (6 O), In at 2.18 Å (5 O), In at 2.21 Å (6 O), In at 2.28 Å (6 O)", "moved_from_there_Å": 0.06, "in_the_perfect_film_in_r²SCAN": {"C_Q_MHz": 2.22, "η": 0.34}, "C_Q_MHz": {"r²SCAN": 2.33, "LAK": 2.21, "HSE06": 2.49}, "η": {"r²SCAN": 0.61, "LAK": 0.58, "HSE06": 0.64}}, {"nucleus": "¹¹⁵In of atom 28", "is": "the nearest metal to an H on metal", "neighbours": "O at 2.12, 2.30, 2.30, 2.35 and 2.35 Å; H at 1.74 Å; nearest metal In at 3.01 Å", "from_the_defect_Å": 1.74, "in_the_perfect_film": "O at 2.06, 2.14, 2.27, 2.28, 2.35 and 2.37 Å; nearest metal In at 3.04 Å", "moved_from_there_Å": 0.14, "in_the_perfect_film_in_r²SCAN": {"C_Q_MHz": -302, "η": 0.54}, "C_Q_MHz": {"r²SCAN": -434, "LAK": -428, "HSE06": -452}, "η": {"r²SCAN": 0.29, "LAK": 0.29, "HSE06": 0.29}}], "other_atoms_within_4_Å": {"columns": "the atom (and its neighbours), its distance from the defect in Å, C_Q in MHz in the perfect film in r²SCAN, the same here in r²SCAN, LAK and HSE06, and η here in r²SCAN", "rows": ["In 2 (4 O and 1 H, was 5 O) 2.14 199 213 210 225 0.46", "O 160 (In3) 2.62 5.04 5.80 5.31 6.11 0.11", "O 92 (In2Ga) 2.71 5.46 5.95 5.61 6.16 0.41", "O 82 (In2Ga, was In3Ga) 2.72 2.71 3.17 2.99 3.31 0.74", "O 145 (In2GaZn) 2.92 2.56 -2.10 -2.00 -2.18 0.78", "O 83 (In3) 2.95 3.58 -4.51 -4.24 -4.75 0.93", "In 26 (5 O) 3.10 199 270 265 283 0.48", "O 113 (In3) 3.21 5.33 5.15 4.78 5.38 0.48", "O 77 (In3Zn) 3.29 -1.50 -1.42 -1.29 -1.51 0.68", "O 85 (In3Zn) 3.44 1.80 1.95 1.77 2.04 0.43", "In 14 (6 O) 3.55 -208 -173 -172 -183 0.99", "O 84 (In2GaZn) 3.80 -2.31 -2.57 -2.43 -2.69 0.53", "Ga 49 (4 O) 3.96 15.2 15.0 15.0 15.6 0.94"]}, "run_times": ["r²SCAN ground state, with core levels and field gradients, in VASP, 2 runs (168 to 169 atoms): 664 to 708 s each on 16 vCPUs (AMD EPYC).", "LAK ground state, with core levels and field gradients, in VASP (169 atoms): 865 s on 16 vCPUs (AMD EPYC).", "HSE06 ground state, with core levels and field gradients, in VASP (169 atoms): 3,224 s on 16 vCPUs (AMD EPYC)."]}